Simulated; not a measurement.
{"step": "HfCpCl3* + Si* → HfCpCl2* + SiCl*", "abbreviations": {"Cp": "cyclopentadienyl, C5H5"}, "face": "HfSi(210)", "about": "Part of a network of reactions for the thermal atomic layer deposition of HfSi on itself. The slab was cut from the crystal at rev-vdW-DF2's lattice (a = 6.878, b = 3.778, c = 5.234 Å), and is 6.0 Å thick, with its lowest 42% of atoms held and Si outermost. In rev-vdW-DF2 it had the lowest surface energy of 39 endings of 9 low-index faces that aren't polar, each in its smallest cell, at chemical potentials midway between those of the film's equilibria with its two neighbouring solids. In rev-vdW-DF2's tests of this slab with Cl, CO and an adatom, a finer k-mesh than the energies' moved an energy of adsorption by up to 0.004 eV (0.2%), a wider cell (where the site was the same) by 0.009 eV (0.5%), and more held layers by 0.07 eV (4.1%), where the percentages are of those energies' mean size.", "method": "Plane-wave PAW DFT in our DFT code. rev-vdW-DF2 made the structures and vibrations, from starts that learned potentials proposed, and r²SCAN+rVV10, optB88-vdW and RPBE are single points on those structures. optB88-vdW is close kin to rev-vdW-DF2, so their agreement shows little, and RPBE has no dispersion, so it binds large fragments too weakly. A star marks what is adsorbed. Each fragment is alone in its cell on a clean face, where a film that grows is crowded and rough. Energies are electronic, with no zero-point energy unless they say so. The slab is Hf48Si48, with its lowest 40 atoms held, in a cell of 2.14 nm² by 25 Å, with a dipole correction. Its k-mesh is 2×2 shifted for structures and 2×2 shifted for energies, which are extrapolated from a Gaussian smearing of 0.2 eV. Each energy had a search for lower electronic states. rev-vdW-DF2's also tested for a magnet, and the other methods have spin only where it found one. Wavenumbers are with the slab held still, so by the reduced mass the stretch of a bond to one of its atoms is too low, by up to about half where that atom is much the lighter. Reactants and products are each at their lowest found, and apart, from runs that aren't among those timed here. For a metal complex that any cycle doses, a whole silane, H2, O2, O3 and N2O, that is only among the forms in which it lands from the gas. Atoms count as bonded within 1.22 times the sum of their covalent radii plus 0.1 Å, and hollows of different stacking aren't told apart.", "search": "The learned potential PET-MAD began 18 scans and 40 guesses with the bonds half made, and refined the lowest, which it also tried at 24 other places. Another learned potential climbed from 32 copies of the lowest tops. DFT tried 3 of the lowest paths, and a lower one may exist. Moves between sites and conformers are taken to be faster than the step. One calculator jumped between all these structures, which is the likely cause of any warning on its trajectory's energy.", "known_errors": ["Against 15 barriers of small molecules on Ru, Rh, Ir and NiAl, derived from measurements (three are those of functionals that match molecular beams, one of them RPBE), the mean absolute error was 0.41 eV (46% of the mean size) in rev-vdW-DF2, 0.50 (55%) in r²SCAN+rVV10, 0.35 (39%) in optB88-vdW and 0.16 (18%) in RPBE. On average rev-vdW-DF2 put the 7 from the gas 0.56 eV (77%) too low, the 5 splittings on the surface 0.29 eV (31%) too low and the 3 recombinations 0.28 eV (22%) too high. In rev-vdW-DF2, 29 differences between them of over 0.2 eV (0.87 on average) were 58% off, and 86% had the right sign. So rev-vdW-DF2 missed our pass mark (0.2 eV and 25%, with differences under 50% off and 85% right in sign). RPBE met it. Trends between faces are barely tested. No measured case had a halogen, a precursor or a large ligand, or was on Mo or a silicide.", "In all 26 whole reactions that were checked against tabulated enthalpies (of metal halides, carbonyls and RuO₄), all four methods put the way from the gaseous precursor to the film too far uphill, by a mean 1.6 to 1.9 eV a molecule (47% to 57% of the mean size). Their spread doesn't show this error, and how it's shared among the steps is unknown.", "A random 162 steps were searched again on PET-MAD alone, about three times as hard and from another seed. In rev-vdW-DF2 its top was over 0.1 eV lower (about 14% of a typical barrier) in 24, and that much higher in 11. Only 10 of the lower ones were converged saddles that lead to the products, and those were at most 0.5 eV lower.", "As a test of the program alone, VASP made r²SCAN+rVV10 single points on the same structures for 1099 steps of smaller fragments without spin. Its barriers differed from our DFT code's by a mean 0.004 eV (0.6% of their mean size), and by at most 0.03."], "outcome": "On the lowest proposed path DFT found no saddle, and its products relaxed straight back to the reactants. The path may rise further, so the barrier is a lower bound for it. The top is no stationary point: DFT relaxed it with its reacting coordinates held where PET-MAD's path was highest, and with springs on any other bond within the adsorbate that was about to part.", "top_above_the_reactants_eV": {"rev-vdW-DF2": 0.81, "r²SCAN+rVV10": 0.96, "optB88-vdW": 0.78, "RPBE": 0.84, "range": "0.18 eV, 21% of their mean size (0.18 eV without RPBE)"}, "reaction_energy_eV": {"rev-vdW-DF2": 0.15, "r²SCAN+rVV10": 0.22, "optB88-vdW": 0.11, "RPBE": -0.06, "range": "0.28 eV, 207% of their mean size (0.11 eV without RPBE)", "signs": "differ, but only by RPBE's"}, "rates": {"about": "By transition-state theory, at kT/h over the highest in free energy of the top and the two sides, with no tunnelling, diffusion or count of equivalent paths. Where two fragments meet, a constant is per site, and is to be multiplied by both coverages. The adsorbate's atoms vibrate harmonically on a rigid slab, with imaginary modes and those under 50 cm⁻¹ raised to that, which understates the entropy of what is loosely bound.", "°C": [200, 300, 400], "forward": {"rev-vdW-DF2_zero_point_change_to_the_top_eV": -0.02, "rev-vdW-DF2_prefactor_over_the_top_at_300_°C_per_s": "5.9e+12", "log10_rate_constant_per_s": {"rev-vdW-DF2": [4.3, 5.8, 6.9], "r²SCAN+rVV10": [2.7, 4.5, 5.8], "optB88-vdW": [4.6, 6.0, 7.1], "RPBE": [3.9, 5.5, 6.6], "range": [1.9, 1.5, 1.3], "range_without_RPBE": [1.9, 1.5, 1.3]}}, "backward": {"rev-vdW-DF2_zero_point_change_to_the_top_eV": -0.01, "rev-vdW-DF2_prefactor_over_the_top_at_300_°C_per_s": "2.1e+12", "log10_rate_constant_per_s": {"rev-vdW-DF2": [5.3, 6.6, 7.4], "r²SCAN+rVV10": [4.6, 6.0, 6.9], "optB88-vdW": [5.2, 6.5, 7.3], "RPBE": [2.7, 4.4, 5.6], "range": [2.6, 2.2, 1.8], "range_without_RPBE": [0.7, 0.6, 0.5]}}}, "in_rev-vdW-DF2": {"apart": {"HfCpCl3*": "Hf to 3 Hf and 2 Si; Cl to 1 Hf (×3)", "Si*": "Si to 3 Hf and 2 Si", "HfCpCl2*": "Hf to 3 Hf and 2 Si; Cl to 1 Hf (×2)", "SiCl*": "Si to 2 Hf and 1 Si; Cl to 1 Hf"}, "along_the_path": {"before": {"eV_against_the_top_on_the_structures_mesh": -0.4, "parting_Hf1–Cl13_Å": 2.67, "forming_Cl13–Si15_Å": 4.13, "bonded": "Hf to 3 Hf and 2 Si; Cl to 1 Hf (×3); Si to 2 Hf and 2 Si"}, "top": {"eV_against_the_top_on_the_structures_mesh": 0.0, "parting_Hf1–Cl13_Å": 3.85, "forming_Cl13–Si15_Å": 2.68, "bonded": "Hf to 3 Hf and 2 Si; Cl to 1 Hf (×3); Si to 2 Hf and 1 Si"}}, "at_the_top": {"bonds_to_the_slab_Å": {"Hf1–Si(s)": [2.75, 2.79], "Hf1–Hf(s)": [3.27, 3.79, 3.79], "Cl12–Hf(s)": [2.77], "Cl13–Hf(s)": [2.51], "Cl14–Hf(s)": [2.55], "Si15–Si(s)": [2.56], "Si15–Hf(s)": [2.59, 2.73]}, "own_bonds_Å": {"Hf1–C2": 2.48, "Hf1–C4": 2.52, "C2–C4": 1.42, "Hf1–C6": 2.52, "C4–C6": 1.42, "Hf1–C8": 2.49, "C6–C8": 1.42, "Hf1–C10": 2.47, "C2–C10": 1.43, "C8–C10": 1.42, "Hf1–Cl12": 2.47, "Hf1–Cl14": 2.49, "Cl13–Si15": 2.68}, "bader_charge_e": -0.82, "bader_charges_e": {"Hf1": 1.83, "C2": -0.18, "C4": -0.15, "C6": -0.14, "C8": -0.15, "C10": -0.15, "Cl12": -0.68, "Cl13": -0.65, "Cl14": -0.66, "Si15": -0.23}, "work_function_eV": {"clean": 4.4, "with_it": 4.33}, "d_band_centre_of_the_bonded_atoms_when_clean_eV": 1.41, "largest_move_of_a_slab_atom_Å": 0.23, "wavenumbers_cm-1": "51i 43 54 70 76 85 90 107 111 136 137 166 196 221 241 260 272 276 280 286 288 596 598 792 800 806 830 832 884 894 1000 1010 1051 1055 1121 1244 1352 1361 1419 1427 3134 3139 3149 3155 3164", "structure_Å": "Hf1 0.00 0.00 1.88; C2 -2.12 0.02 3.17; H3 -3.00 0.49 2.75; C4 -1.77 -1.35 3.07; H5 -2.34 -2.11 2.55; C6 -0.56 -1.56 3.78; H7 -0.01 -2.49 3.85; C8 -0.17 -0.31 4.34; H9 0.73 -0.13 4.93; C10 -1.13 0.66 3.98; H11 -1.11 1.71 4.24; Cl12 1.22 2.14 2.05; Cl13 -2.25 3.11 2.19; Cl14 2.19 -1.16 2.19; Si15 -3.36 5.36 1.26; Si(s) -0.29 0.39 -0.82; Hf(s) 1.64 2.25 -0.69; Hf(s) 2.13 -1.06 -0.36; Hf(s) -1.67 2.68 -0.22; Si(s) -0.51 -1.98 -0.02; Si(s) -4.03 4.02 -0.82; Hf(s) -2.05 5.96 -0.90; Hf(s) -5.39 6.25 -0.35"}}, "notes": ["Whatever has over nine atoms other than H is in a wider cell than the rest. Each energy is taken against its own cell's clean slab."], "run_times": ["a search for a fragment's poses with the learned potential PET-MAD (110 atoms): 1,061 s on 16 vCPUs (AMD EPYC).", "a search for a step's saddles with the learned potential PET-MAD (111 atoms): 2,318 s on 16 vCPUs (AMD EPYC).", "rev-vdW-DF2 search for a saddle and its ends in our DFT code, with the learned potential PET-MAD choosing the steps (111 atoms): 1,870 s on 16 vCPUs (AMD EPYC).", "rev-vdW-DF2 relaxation of a slab in our DFT code (96 atoms): 89 s on 16 vCPUs (AMD EPYC).", "rev-vdW-DF2 single point on a slab in our DFT code, with a search for lower electronic states, 3 runs (96 to 111 atoms): 130 to 376 s each on 16 vCPUs (AMD EPYC, Intel Xeon).", "r²SCAN+rVV10 single point on a slab in our DFT code, with a search for lower electronic states, 2 runs (96 to 111 atoms): 257 to 327 s each on 16 vCPUs (AMD EPYC, Intel Xeon).", "optB88-vdW single point on a slab in our DFT code, with a search for lower electronic states, 2 runs (96 to 111 atoms): 109 to 138 s each on 16 vCPUs (AMD EPYC, Intel Xeon).", "RPBE single point on a slab in our DFT code, with a search for lower electronic states, 2 runs (96 to 111 atoms): 66 to 97 s each on 16 vCPUs (AMD EPYC, Intel Xeon).", "searches for saddles and their ends with a learned potential, and not DFT (111 atoms): 25 s on one shared H100.", "rev-vdW-DF2 force constants of an adsorbate by finite differences in our DFT code, 3 runs (111 atoms): 999 to 1,774 s each on 16 vCPUs (AMD EPYC, Intel Xeon)."]}